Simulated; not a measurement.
{"formula": "Ag2GaAlO4", "space_group": "P-3m1", "property": "point defect", "of": {"defect": "Si on Al's site"}, "method": {"name": "HSE06 supercell at one k-point, with the atoms held where r²SCAN left them after a search in PBEsol, and corrected for its size", "program": "VASP 6.6.1, with our DFT code for the band gap and the permittivities, and pydefect 0.10.1 for the correction", "known_error": "Twenty donors' levels were 0.13 eV from measured ones on average, but the eight deeper than 0.1 eV were 0.3 off and the worst 1.2."}, "notes": ["Charges from +1 to −1 were calculated, in a supercell of 96 atoms whose images lie 10.2 Å apart. There, at one mean-value k-point, away from Γ, VASP relaxed nine defect structures with PBEsol, and then, with r²SCAN, the best at each charge that the defect held. A relaxation stops, often at its first step in the second functional, once it is predicted to gain under 4 meV more in the first or 8 meV in the second, and that gain is counted. One that runs out of steps may have up to 50 meV left. The size correction (after Kumagai and Oba) uses a static permittivity of 8.2 to 11.4 by axis.", "Only the nearest neighbours are listed, so longer bonds may be left out.", "The remaining notes are on the crystal's structure and ground state.", "r²SCAN puts Cu's and Ag's filled d levels too high, so such a compound's gap is typically 0.8 to 1.5 eV too narrow, and can close."], "caution": "Some of these results are doubtful; see the notes after them.", "structure": {"cell": {"a": 2.931, "c": 12.349}, "sites": [["Ag", "2d", "1/3", "2/3", 0.253], ["Ga", "1a", 0, 0, 0], ["Al", "1b", 0, 0, 0.5], ["O", "2d", "1/3", "2/3", 0.0827], ["O", "2d", "1/3", "2/3", 0.4238]], "relaxed_in": "r²SCAN", "starting_structure": "a calculated one from the Open Quantum Materials Database"}, "values": {"host_band_gap_eV": 2.42, "stable_charges": [1, 0], "transition_levels": [{"charges": "+1/0", "above_valence_band_eV": 2.37, "below_conduction_band_eV": 0.06, "kind": "shallow donor"}]}, "ground_state": {"method": "r²SCAN", "program": "our DFT code", "energy_above_hull_meV_per_atom": 8, "magnetic_order": "none"}, "notes_on_the_results": {"notes": ["VASP then ran HSE06 on two of the defect's structures and on the perfect cell, with the atoms held. Those are the states that were stable in r²SCAN or might become so, and the hybrid hasn't tested any other charge. The valence-band top is the perfect cell's highest level, moved by r²SCAN's step from its k-point to the true top, and the gap of 2.4 eV is HSE06's by our DFT code.", "As the Fermi level rises through the gap, the defect's charge goes from +1 to 0. (+1/0) is shallow: no deeper state of its electron was found, and a hydrogen-like model with a calculated band mass of 0.42 free-electron masses binds it by roughly 0.055 eV. No negative state was found to be stable in the gap.", "Counting from the valence-band top, the study from r²SCAN's energies, in the same gap, has (+1/0) shallow, about 0.055 eV from the conduction-band bottom by a hydrogen-like model.", "At a charge of +1, it has 6 O at 1.83 Å, where Al had 6 O at 1.94 Å.", "In HSE06 some of the charge is in a band at a charge of 0, so that state is left out.", "At a charge of −1 the extra electrons spread widely from each of the search's usual starting structures that settled in PBEsol, whose conduction band lies too low. So three distorted starting structures were relaxed again at a k-point where that band lies 0.68 eV higher. None gave a settled structure with those electrons localised in the gap. A DX centre isn't ruled out.", "These further numbers aren't settled. A state at a charge of 0 isn't counted, since some of the charge is in a band. If it is counted, then by HSE06's own states, at +1 and 0, (+1/0) lies 0.22 eV inside the conduction band. The energy of so spread an electron depends on the cell. At its one k-point, the perfect crystal's lowest empty level lies 0.55 eV above the conduction-band bottom, and the electron gains up to 0.12 eV by exchange with itself.", "A shallow level's depth isn't the hybrid's own, since the model takes its mass and permittivity from the study in r²SCAN. HSE06 often makes so wide a gap too narrow, by a few tenths of an eV or, in the widest, by over 2 eV, so levels may lie further from one edge or both than is given, and one just inside the true gap may be missed."]}, "run_times": {"this_property": ["Our DFT code, r²SCAN single point (8 atoms, 128 k-points): 5 s on 4 vCPUs (AMD EPYC).", "Our DFT code, HSE06 single point with band energies (8 atoms, 225 k-points, bands at 3 k-points): 62 s on 16 vCPUs (AMD EPYC).", "Our DFT code, r²SCAN single point with band energies (8 atoms, 225 k-points, bands at 4 k-points): 7 s on 4 vCPUs (AMD EPYC).", "Our DFT code, r²SCAN DFPT Γ-point phonons, permittivity and Born charges with their ground state (8 atoms, 225 k-points, further k-points of its own for the field's response): 18 s on 16 vCPUs (AMD EPYC).", "pydefect, finite-size charge corrections, 9 runs: 2 to 3 s each on 4 vCPUs, summing to 21 s.", "Its runs, timed or not, include those on the perfect crystal, and the semilocal search for the defect's structures."]}}